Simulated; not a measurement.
{"formula": "La2H2I3Cl", "space_group": "P3m1", "property": "refractive index and optical absorption", "method": {"name": "r²SCAN+rVV10 by independent particles, moved to HSE06's gap, without excitons, local fields, phonons or spin–orbit coupling", "program": "dft", "known_error": "In our tests on 54 crystals with direct gaps over 1.2 eV, it missed the refractive index measured below the gap by 3% on average, while Abbe numbers were about a quarter too high, and absorption near the edge was often only half the measured."}, "notes": ["Local fields would lower the index and the absorption most for light polarised perpendicular to its layers. In our tests on four layered semiconductors, that index less the one within the layers was 0.2 to 0.6 too high, so a large birefringence may be half the real one, and a small one many times too small or of the wrong sign. If p, d or f levels of I form a band edge, spin–orbit coupling mixes them, which can brighten a weak or forbidden transition, though not one that parity forbids, and can shrink the spread between polarisations. r²SCAN+rVV10 misplaces the f levels of La, so the transitions from or to them are unreliable.", "The onsets rest on HSE06's gap, which is too narrow in such halides, and leave out excitons, which lower a real edge and so take back part of that error. In our tests on five, that gap lay from 1.5 eV under the measured edge of absorption to 0.3 above it.", "Coordinates of k are in the reciprocal axes of the conventional cell.", "The remaining notes are on the crystal's structure and ground state.", "The gap of a halide in r²SCAN+rVV10 is typically 25 to 35% too narrow, by our tests.", "With spin–orbit coupling a gap in r²SCAN+rVV10 is usually too narrow, so it needn't be nearer the real one than the gap without."], "caution": "Some of these results are doubtful; see the notes after them.", "structure": {"cell": {"a": 4.174, "c": 14.85}, "sites": [["La", "1a", 0, 0, 0], ["La", "1a", 0, 0, 0.4721], ["H", "1b", "1/3", "2/3", 0.4754], ["H", "1c", "2/3", "1/3", 1], ["I", "1b", "1/3", "2/3", 0.1479], ["I", "1b", "1/3", "2/3", 0.8521], ["I", "1c", "2/3", "1/3", 0.6212], ["Cl", "1c", "2/3", "1/3", 0.3584]], "relaxed_in": "r²SCAN+rVV10", "starting_structure": "a calculated one from the Open Quantum Materials Database"}, "values": {"refractive_index_at_long_wavelengths": 2.16, "electronic_permittivity": 4.69, "refractive_index_at_589_nm": 2.25, "refractive_index_at_589_nm_by_polarisation": {"across c": 2.26, "along c": 2.22}, "birefringence_at_long_wavelengths": 0.038, "birefringence_at_589_nm": 0.046, "abbe_number": 19, "onset_of_direct_absorption_at_1_per_μm_eV": 4.34, "onset_above_band_gap_eV": 0.18, "onset_of_direct_absorption_at_10_per_μm_eV": 4.55, "direct_absorption_at_589_nm_per_μm": 0, "efficiency_of_an_ideal_solar_cell_0.5_μm_thick_by_direct_absorption_percent": 0.0}, "ground_state": {"method": "r²SCAN+rVV10", "program": "dft", "energy_above_hull_meV_per_atom": 3, "magnetic_order": "none"}, "notes_on_the_results": {"notes": ["Every transition is moved up by 0.69 eV, which makes the least direct gap 4.19 eV, as in HSE06. The band gap in HSE06 is 4.16 eV, and without phonons nothing is absorbed between the two.", "The transition across r²SCAN+rVV10's least direct gap, at a point near k = (0.03, 0, 0), is weak: its Kane energy 2|p|²/m is 0.16 eV, as a mean over polarisations (0.15 across c and 0.18 along c). The first transition at that point whose mean Kane energy is 1 eV or more lies 0.38 eV higher.", "Some polarisation reaches 1 per μm at 4.20 eV, and at 4.34 eV all of them do, a spread of 0.14 eV. By axis, it is first reached at 4.34 eV across c and 4.20 eV along c. In between, the strongest absorption falls back to 0.74 per μm, at 4.30 eV.", "Up to 11 eV, the mean ε₂, smoothed by 0.1 eV, has peaks of 6.9 at 5.1 eV, 8.6 at 6.6 eV and 4.3 at 9.6 eV.", "Spin–orbit coupling, which is left out, narrows the least direct gap by 0.20 eV, and may move the onsets by as much."]}, "run_times": {"this_property": ["HSE06 single point with band energies (8 atoms, 36 k-points, bands at 6 k-points): 31 s on 16 vCPUs (Intel Xeon).", "r²SCAN+rVV10 single point with independent-particle optics (8 atoms, 98 k-points, 106 bands, k·p interpolation between the k-points): 83 s on 4 vCPUs (Intel Xeon).", "r²SCAN+rVV10 single point with independent-particle optics (8 atoms, 98 k-points, 1 k-point for the optics, 42 empty bands): 53 s on 4 vCPUs (Intel Xeon).", "Together these used 17 vCPU-minutes."]}}